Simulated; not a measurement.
{"formula": "MgNiBN", "space_group": "P4/nmm", "property": "plasma frequency and Fermi velocity", "method": {"name": "r²SCAN", "program": "The DFT code and BoltzTraP2 26.3.1", "known_error": "In our tests on 28 metals, its plasma frequencies missed the measured ones by 13% in the median and were mostly too high, most of all in the magnets Fe and FeSn, at 1.7 and 2.6 times the measured."}, "notes": ["BoltzTraP2 interpolated the bands from 10875 irreducible k-points. The sums over the Fermi surface are at 300 K, without spin–orbit coupling. The plasma frequency is Drude's, unscreened. All electrons are taken to have one mean free path λ, which isn't calculated. Correlations that make electrons heavier are left out."], "caution": "The crystal's structure or ground state is in some doubt; see the notes after the results.", "structure": {"origin_choice": 2, "cell": {"a": 3.283, "c": 7.362}, "sites": [["Mg", "2c", 0.25, 0.25, 0.3589], ["Ni", "2a", 0.75, 0.25, 0], ["B", "2c", 0.25, 0.25, 0.8326], ["N", "2c", 0.25, 0.25, 0.6447]], "relaxed_in": "r²SCAN", "starting_structure": "a calculated one from the Alexandria database"}, "values": {"plasma_frequency_eV": 2.33, "rms_fermi_velocity_1e5_m_per_s": 3.98, "resistivity_times_mean_free_path_1e-16_ohm_m2": 41.7, "lowest_plasma_frequency_eV": 0.66, "highest_plasma_frequency_eV": 2.81, "resistivity_times_mean_free_path_along_best_axis_1e-16_ohm_m2": 29.0, "resistivity_times_mean_free_path_along_worst_axis_1e-16_ohm_m2": 334}, "ground_state": {"method": "r²SCAN", "program": "dft", "energy_above_hull_meV_per_atom": 65, "magnetic_order": "none"}, "notes_on_the_results": {"notes": ["The plasma frequency is 2.81 eV in the ab plane and 0.66 along c, with a root mean square of 2.33. On their own k-mesh, these sums have 0.13 states per eV and atom at the Fermi level.", "The resistivity times λ is 29.0 × 10⁻¹⁶ Ω m² in the ab plane and 334 along c, with a harmonic mean of 41.7.", "The remaining notes are on the crystal's structure and ground state.", "The ground state's bands, in r²SCAN, touch or overlap only slightly, and that functional can close a real gap."]}, "run_times": {"this_property": ["r²SCAN single point with band energies, 2 runs (8 atoms, 576 k-points): 7 s (bands at 105 k-points) and 10 s (bands at 234 k-points) on 4 vCPUs (AMD EPYC).", "r²SCAN single point with band energies, 14 runs (8 atoms, 576 k-points): from 6 s to 14 s (both of those: bands at 320 k-points) on 16 vCPUs, summing to 2.2 min.", "BoltzTraP2, band interpolation and Boltzmann transport, 4 runs (8 atoms, 2 bands): from 4 s (105 irreducible k-points) to 20 s (1,507 irreducible k-points) on 4 vCPUs (AMD EPYC), summing to 36 s.", "BoltzTraP2, band interpolation and Boltzmann transport, 2 runs (8 atoms, 2 bands): 77 s (3,969 irreducible k-points) and 9.4 min (10,875 irreducible k-points) on 32 vCPUs (AMD EPYC).", "Together these used 6.3 vCPU-hours."]}}